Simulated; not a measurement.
{"formula": "TbBi2O4Br", "space_group": "P4/mmm", "property": "point defect", "of": {"defect": "Tb on Bi's site"}, "method": {"name": "HSE06 supercell at one k-point, with the atoms held where r²SCAN left them after a search in PBEsol, and corrected for its size, with the 4f electrons of Tb held in the core, as many as Tb³⁺ has", "program": "VASP 6.6.1, with our DFT code for the band gap and the permittivities, and pydefect 0.10.1 for the correction", "known_error": "This sort of defect wasn't checked systematically, but donors' levels deeper than 0.1 eV were 0.3 eV from measured ones on average, and anion vacancies' 0.5 eV; any level at which the 4f shell of Tb gains or loses an electron is missing, and so is any charge that needs one."}, "notes": ["Charges from +4 to −2 were calculated, in a supercell of 64 atoms whose images lie 11.0 Å apart. There, at one mean-value k-point, away from Γ, VASP relaxed 18 defect structures with PBEsol, and then, with r²SCAN, the best at each charge that the defect held. A relaxation stops, often at its first step in the second functional, once it is predicted to gain under 4 meV more in the first or 8 meV in the second, and that gain is counted. One that runs out of steps may have up to 50 meV left. The size correction (after Kumagai and Oba) uses a static permittivity of 16 to 28 by axis.", "An electron that might trap itself beside it wasn't sought. This Tb has no valence electron left to give once the defect's charge is 0, so at +2 the further holes are on the host's atoms. Only the nearest neighbours are listed, so longer bonds may be left out.", "The remaining notes are on the crystal's structure and ground state.", "Tb is calculated as trivalent, with its 4f electrons held in the core, so their moment and levels are left out. Its PAW file is pslibrary's, regenerated with an added f projector that was set by agreement with VASP.", "Tb's filled 4f level can really lie above the anions' bands, and narrow the gap greatly.", "The gap in r²SCAN is typically 20 to 30% too narrow, by our tests.", "With spin–orbit coupling a gap in r²SCAN is usually too narrow, so it needn't be nearer the real one than the gap without.", "The ground state's values with spin–orbit coupling are our DFT code's without it, plus the changes that VASP finds in r²SCAN, since our DFT code can't add it with our PAW files that hold 4f electrons in the core."], "caution": "Some of these results are doubtful; see the notes after them.", "structure": {"cell": {"a": 3.886, "c": 9.265}, "sites": [["Tb", "1a", 0, 0, 0], ["Bi", "2h", 0.5, 0.5, 0.2683], ["O", "4i", 0, 0.5, 0.1497], ["Br", "1b", 0, 0, 0.5]], "relaxed_in": "r²SCAN", "starting_structure": "a measured one from the Crystallography Open Database"}, "values": {"host_band_gap_eV": 2.27, "stable_charges": null, "transition_levels": [{"charges": "+2/0", "above_valence_band_eV": null, "below_conduction_band_eV": null}]}, "ground_state": {"method": "r²SCAN", "program": "our DFT code", "energy_above_hull_meV_per_atom": 0, "magnetic_order_without_4f_moments": "none"}, "notes_on_the_results": {"notes": ["VASP then ran HSE06 on three of the defect's structures and on the perfect cell, with the atoms held. Those are the states that were stable in r²SCAN or might become so, and the hybrid hasn't tested any other charge. The valence-band top is the perfect cell's highest level, moved by r²SCAN's step from its k-point to the true top, and the gap of 2.3 eV is HSE06's by our DFT code. These values leave out spin–orbit coupling, which narrows the ground state's gap by 0.18 eV. The 4f electrons of Tb are held in the core, so any band edge, level or trapping that they would bring is left out.", "The study in r²SCAN has these doubts. At a charge of +1 no opposite charge draws the hole, and the perfect crystal may trap one about as deeply, as it did in about half of our other such cases. So that charge's energy and levels aren't settled. Whether a charge more positive than 0 is stable isn't known, since that turns on an energy that this method can't give. The hybrid ran only on its structures, so a level beside a charge of +1 isn't settled here either.", "As the Fermi level rises through the gap, the defect's charge seems to go from +2 to 0. (+2/0) isn't settled, and came out 0.09 eV above the valence-band top and 2.19 eV below the conduction-band bottom. It takes more than one electron at once (negative U), and there the charge +1 lies 0.53 eV higher. No negative state was found to be stable in the gap.", "Counting from the valence-band top, the study from r²SCAN's energies, in the same gap, has (+1/0) at 0.03 eV. That study's energy at a charge of +1 isn't plain r²SCAN's, whose self-interaction tends to spread a carrier. The trapped hole's energy is taken from its orbital, as calculated in the same structure without that carrier. Not all of that study's levels are settled.", "At a charge of 0, it has 4 O at 2.24 Å, where Bi had 4 O at 2.23 Å. At a charge of +2, it has 4 O at 2.20 to 2.22 Å and 3 Br at 3.03 to 3.17 Å, where Bi had 4 O at 2.23 Å, and lies 0.4 Å off the site, and two O have formed a bond of 1.53 Å.", "At a charge of +2, HSE06 leaves a force of 0.9 eV/Å, net of any in the perfect cell, on an atom, so that state might gain up to some tenths of an eV by relaxing.", "A real Tb ion may take a hole itself, and turn tetravalent, so a state or level that has holes on other atoms may not be real. That near the valence-band top, and at so high a charge, (+2/0) may not lie in the gap at all, given the error of the correction for the cell's size.", "The remaining notes are on the crystal's structure and ground state.", "The ground state's band edges weren't searched for again with spin–orbit coupling, so its gap with that may be too wide."]}, "run_times": {"this_property": ["Our DFT code, r²SCAN single point, 2 runs (8 atoms): 11 s (72 k-points) and 13 s (256 k-points) on 4 vCPUs (Intel Xeon).", "Our DFT code, HSE06 single point with band energies (8 atoms, 72 k-points, bands at 2 k-points): 33 s on 16 vCPUs (Intel Xeon).", "Our DFT code, r²SCAN single point with band energies (8 atoms, 128 k-points, bands at 4 k-points): 14 s on 4 vCPUs (Intel Xeon).", "Our DFT code, r²SCAN DFPT Γ-point phonons, permittivity and Born charges with their ground state (8 atoms, 100 k-points, 400-point k-mesh for the field's response in a reduced basis, 1,176-point k-mesh for the sum of the electric susceptibility): 80 s on 16 vCPUs (AMD EPYC).", "pydefect, finite-size charge corrections, 24 runs: 1 to 4 s each on 4 vCPUs (AMD EPYC), summing to 50 s.", "Its runs, timed or not, include those on the perfect crystal, and the semilocal search for the defect's structures."]}}